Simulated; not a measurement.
{"formula": "IrPd2Pt3", "space_group": "C2/m", "property": "plasma frequency and Fermi velocity", "method": {"name": "r²SCAN", "program": "The DFT code and BoltzTraP2 26.3.1", "known_error": "In our tests on 28 metals, its plasma frequencies missed the measured ones by 13% in the median and were mostly too high, most of all in the magnets Fe and FeSn, at 1.7 and 2.6 times the measured."}, "caution": "Some of these results are doubtful; see the notes after them.", "structure": {"cell": {"a": 4.786, "b": 8.291, "c": 9.167, "beta": 99.99}, "sites": [["Ir", "4g", 0, 0.3338, 0], ["Pd", "2a", 0, 0, 0], ["Pd", "2d", 0, 0.5, 0.5], ["Pd", "4h", 0, 0.1655, 0.5], ["Pt", "4i", 0.2529, 0, 0.7519], ["Pt", "8j", 0.2498, 0.3322, 0.7526]], "relaxed_in": "r²SCAN", "starting_structure": "a calculated one from the Alexandria database"}, "values": {"plasma_frequency_eV": null, "rms_fermi_velocity_1e5_m_per_s": null, "resistivity_times_mean_free_path_1e-16_ohm_m2": null}, "ground_state": {"method": "r²SCAN", "program": "dft", "energy_above_hull_meV_per_atom": 51, "magnetic_order": "none"}, "notes_on_the_results": {"notes": ["The sums over the Fermi surface are at 300 K, without spin–orbit coupling. The plasma frequency is Drude's, unscreened. All electrons are taken to have one mean free path λ, which isn't calculated. Correlations that make electrons heavier are left out. The figures below failed a check, so they are only a guide, and aren't given as values.", "The plasma frequency is 5.18 eV at 5° from a, 4.99 along b and 4.12 at 5° from the normal to the ab plane, with a root mean square of 4.79. The root-mean-square velocity is 2.93 × 10⁵ m/s. On their own k-mesh, these sums have 1.52 states per eV and atom at the Fermi level.", "The resistivity times λ is 6.32 × 10⁻¹⁶ Ω m² at 8° from a, 6.88 along b and 8.80 at 8° from the normal to the ab plane, with a harmonic mean of 7.19.", "These figures fail our check of the slopes at some points, where the interpolated ones are about 10% too shallow."]}, "run_times": {"this_property": ["r²SCAN single point with band energies, 46 runs (12 atoms, 256 k-points): from 18 s (bands at 330 k-points) to 93 s (bands at 736 k-points) on 16 vCPUs, summing to 34 min.", "BoltzTraP2, band interpolation and Boltzmann transport, 4 runs (12 atoms, 15 bands): from 5 s (115 irreducible k-points) to 29 s (2,458 irreducible k-points) on 4 vCPUs (AMD EPYC), summing to 48 s.", "BoltzTraP2, band interpolation and Boltzmann transport, 2 runs (12 atoms, 15 bands): 2.8 min (7,513 irreducible k-points) and 25 min (16,918 irreducible k-points) on 32 vCPUs (AMD EPYC).", "Together these used 24 vCPU-hours."]}}